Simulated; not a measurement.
{"property": "how strain changes a hop's barrier", "host": "fcc Al", "formula": "Al", "defect": "In on a site of Al paired with a vacancy of Al", "symbol": "In_Al–v_Al", "method": "Plane-wave PAW DFT, in a supercell of 108 sites with 6×6×6 k-points, Methfessel–Paxton smearing of 0.2 eV and the defect's own symmetry, at 0 K and without vibrations, dispersion or spin–orbit coupling. The starts are the lowest form and the highest saddle of the lowest path for long-range travel that a search with elastic bands had found in r²SCAN, without strain and with an older build. That path keeps the vacancy within 4.0 Å of the guest. PBEsol relaxed the atoms to 0.005 eV/Å without strain, and to 0.01 at each strain of the series. The saddle, to twice those forces, came from a minimum-mode search on 2×2×2 k-points that tested its curvature and order once but not its ends, and was mostly followed by relaxations across that mode and our own Newton steps along it. r²SCAN and RPBE each moved the atoms again, without strain. Each method has its own lattice and elastic constants, and its cutoff's middle is 390 eV in PBEsol, 450 eV in r²SCAN and 390 eV in RPBE. Each relaxed cell was searched for lower electronic states of that symmetry. A strained one starts from the unstrained structure and magnetic order, so another form may come lower under strain. Dipoles come from the stress less the perfect supercell's, averaged over the defect's own symmetry.", "known_error": "This kind missed its check against measurements. The main methods missed five measured migration volumes, all small and four of them in metals, by 93% of their mean size on average, and one in its sign. PBEsol came within 15% on average of ten activation volumes of diffusion in Cu, Ag, Au and Al, but those are mostly the vacancy's formation. Five interstitials' anisotropies at rest in bcc metals came within 4% on average, though four were measured only as one range. No compound or saddle's anisotropy was checked. The k-mesh suits the barrier and the migration volume, in which its error mostly cancels, but is coarse for each state's own relaxation volume and dipole. ", "definitions": "Strain and stress are positive in tension. The conventional cell's a lies along x and its b in the plane of x and y, and tensors are listed as xx, yy, zz, yz, xz and xy. The elastic dipole is minus the formation energy's slope in the strain, with the atoms' chemical potentials fixed. The relaxation volume is that energy's slope in the pressure, where 1 Å³ is 6.24 meV/GPa. It's the crystal's change of volume at a fixed number of sites. An atom's listed neighbours are only its nearest, and may leave out bonds that are over about a tenth longer. So these volumes and the series leave out the new site that a vacancy's atom may take elsewhere, which its formation volume and enthalpy would include. The barrier is the saddle's energy over the lowest form's, which needn't lie beside it, and leaves out the defect's formation. The migration dipole is the saddle's less the mean over the lowest form's orientations, and a positive migration volume means that pressure raises the barrier. Under biaxial strain the crystal is a film on the named plane with a free face, and under uniaxial stress a bar along the named direction with free sides, both by linear elasticity. Slopes are for the printed orientation under each equivalent plane or direction. The series takes at each sign the one that lowers the energy most, as if the defect could turn, and does so for the form and the saddle separately, so it gives the easiest copy of this hop, which needn't be enough for long-range travel. The barrier's slopes hold only while a strain splits the lowest form's orientations by less than kT.", "notes": [], "host_crystal": {"space_group": "Fm-3m", "a_b_c_Å": {"PBEsol": [4.015, 4.015, 4.015], "r²SCAN": [3.994, 3.994, 3.994], "RPBE": [4.065, 4.065, 4.065]}, "volume_per_atom_Å3": {"PBEsol": 16.18, "r²SCAN": 15.93, "RPBE": 16.8}, "bulk_modulus_GPa": {"PBEsol": 82, "r²SCAN": 92, "RPBE": 76}, "elastic_constants_in_PBEsol_GPa": {"C11": 118, "C12": 64, "C44": 36}}, "lowest_form": {"structure_in_PBEsol": {"point_group_within_0.04_Å": "mm2", "in_words": "One In has 11 Al at 2.82 to 3.07 Å, and lies 0.23 Å from a site of Al, which in the perfect crystal has 12 neighbours at a mean 2.84 Å. A site of Al, which in the perfect crystal has 12 neighbours at a mean 2.84 Å, is empty, with 1 In at 2.61 Å and 11 Al at 2.79 to 2.88 Å from its middle.", "nearest_atoms_Å": ["In -0.92 -0.92 0.00", "Al -1.06 2.88 0.00", "Al 2.88 -1.06 0.00", "Al 2.89 2.89 0.00", "Al 0.92 2.90 1.98", "Al 2.90 0.92 1.98", "Al 0.92 2.90 -1.98", "Al 2.90 0.92 -1.98", "Al 0.99 -1.08 2.08", "Al -1.08 0.99 2.08", "Al 0.99 -1.08 -2.08", "Al -1.08 0.99 -2.08", "Al -3.14 0.97 0.00", "Al 0.97 -3.14 0.00", "Al -3.12 -1.08 2.04", "Al -1.08 -3.12 2.04", "Al -3.12 -1.08 -2.04", "Al -1.08 -3.12 -2.04", "Al -3.09 -3.09 0.00"]}, "Bader_charges_and_volumes_in_PBEsol": "In -0.64 e and 24.4 Å³", "elastic_dipole_eV": {"PBEsol": [1.6, 1.6, 2.6, 0.0, 0.0, -0.9], "r²SCAN": [2.4, 2.4, 3.5, 0.0, 0.0, -1.1], "RPBE": [2.2, 2.2, 3.4, 0.0, 0.0, -1.0]}, "relaxation_volume_Å3": {"PBEsol": 3.8, "r²SCAN": 4.8, "RPBE": 5.5}}, "saddle": {"structure_in_PBEsol": {"point_group_within_0.04_Å": "m", "in_words": "One In has 12 Al at 2.85 to 3.05 Å, and lies 0.16 Å from a site of Al, which in the perfect crystal has 12 neighbours at a mean 2.84 Å. One Al lies between the sites, with 4 Al at 2.59 to 2.64 Å. A site of Al, which in the perfect crystal has 12 neighbours at a mean 2.84 Å, is empty, with 1 In at 2.67 Å and 10 Al at 2.75 to 2.99 Å from its middle. A site of Al, which in the perfect crystal has 12 neighbours at a mean 2.84 Å, is empty, with 11 Al at 2.74 to 2.98 Å from its middle.", "nearest_atoms_Å": ["In -0.69 -2.17 0.00", "Al 0.32 0.71 0.00", "Al 1.22 1.79 2.17", "Al 1.22 1.79 -2.17", "Al -0.85 -0.23 2.18", "Al -0.85 -0.23 -2.18", "Al -2.78 -0.17 0.00", "Al 1.14 3.65 0.00", "Al 3.12 1.69 0.00", "Al 3.15 -2.25 0.00", "Al -2.78 3.70 0.00", "Al 3.15 -0.27 1.98", "Al 3.15 -0.27 -1.98", "Al -0.82 3.70 1.99", "Al -0.82 3.70 -1.99", "Al -2.80 1.75 2.00", "Al -2.80 1.75 -2.00", "Al 1.25 -2.27 2.08", "Al 1.25 -2.27 -2.08", "Al 1.24 -4.34 0.00"]}, "Bader_charges_and_volumes_in_PBEsol": "In -0.62 e and 23.2 Å³; Al -0.15 e and 20.1 Å³", "elastic_dipole_eV": {"PBEsol": [1.8, 2.9, 6.8, 0.0, 0.0, -0.4], "r²SCAN": [2.8, 4.1, 8.6, 0.0, 0.0, -1.0], "RPBE": [2.5, 3.7, 7.2, 0.0, 0.0, -0.6]}, "relaxation_volume_Å3": {"PBEsol": 7.5, "r²SCAN": 9.1, "RPBE": 9.4}}, "hop": {"largest_moves_between_its_ends": "Al by (2.0, -1.9, 0.0) Å", "barrier_eV": {"PBEsol": 0.7, "r²SCAN": 0.86, "RPBE": 0.67}, "migration_dipole_eV": {"PBEsol": [-0.2, 1.0, 4.9, 0.0, 0.0, -0.4], "r²SCAN": [0.1, 1.3, 5.9, 0.0, 0.0, -1.0], "RPBE": [-0.1, 1.1, 4.6, 0.0, 0.0, -0.6]}, "migration_volume_Å3": {"PBEsol": 3.7, "r²SCAN": 4.2, "RPBE": 3.9}, "slopes_of_the_barrier": {"meV_per_%_of_biaxial_strain": {"(1 1 1), (1 1 -1)": {"PBEsol": -27, "r²SCAN": -41, "RPBE": -27}, "(1 -1 -1), (1 -1 1)": {"PBEsol": -16, "r²SCAN": -17, "RPBE": -13}}, "meV_per_%_of_strain_under_uniaxial_stress": {"[1 0 0]": {"PBEsol": 22, "r²SCAN": 23, "RPBE": 21}, "[0 1 0]": {"PBEsol": 7, "r²SCAN": 6, "RPBE": 5}, "[0 0 1]": {"PBEsol": -46, "r²SCAN": -54, "RPBE": -42}}}, "classical_rates_with_an_assumed_prefactor_of_1e13_per_s": {"at_400_°C": {"log10_of_hops_per_s": {"PBEsol": 7.8, "r²SCAN": 6.5, "RPBE": 8.0}, "factor_at_1_GPa_of_pressure": {"PBEsol": 0.67, "r²SCAN": 0.63, "RPBE": 0.66}, "range_of_the_methods_in_decades": 1.4}}}, "agreement_of_the_methods": "Each of the defect's volumes and slopes has 3 methods. Of the 7 that aren't close to zero, they agree on every sign, and their range is a median 23% of the largest size.", "series_in_PBEsol": {"hydrostatic_pressure": {"volume_change_%": [-1.5, 0.0, 1.5], "pressure_GPa": [1.28, 0.0, -1.19], "lowest_form": {"mean_distance_from_In_to_its_11_nearest_Al_Å": [2.912, 2.926, 2.941], "mean_distance_from_an_empty_site_of_Al_to_its_neighbours_Å": [2.792, 2.806, 2.82]}, "saddle": {"mean_distance_from_In_to_its_12_nearest_Al_Å": [2.927, 2.941, 2.956], "mean_distance_from_an_empty_site_of_Al_to_its_neighbours_less_any_that_has_left_its_site_Å": [2.841, 2.856, 2.87]}, "barrier_eV": [0.728, 0.699, 0.67]}, "biaxial_strain_on_(1 1 1)_unless_another_is_named": {"strain_%": [-2.0, -1.0, 0.0, 1.0, 2.0], "stress_GPa": [-3.16, -1.48, 0.0, 1.28, 2.36], "volume_change_per_unit_strain": 1.12, "lowest_form": {"plane": ["(1 -1 -1)", "(1 -1 -1)", null, "(1 1 1)", "(1 1 1)"], "mean_distance_from_In_to_its_11_nearest_Al_Å": [2.909, 2.917, 2.926, 2.942, 2.958], "mean_distance_from_an_empty_site_of_Al_to_its_neighbours_Å": [2.784, 2.795, 2.806, 2.819, 2.832]}, "saddle": {"plane": ["(1 -1 -1)", "(1 -1 -1)", null, "(1 1 1)", "(1 1 1)"], "mean_distance_from_In_to_its_12_nearest_Al_Å": [2.92, 2.931, 2.941, 2.955, 2.968], "mean_distance_from_an_empty_site_of_Al_to_its_neighbours_less_any_that_has_left_its_site_Å": [2.831, 2.843, 2.856, 2.866, 2.877]}, "barrier_eV": [0.741, 0.722, 0.699, 0.683, 0.668]}, "uniaxial_stress_along_[1 0 0]_unless_another_is_named": {"strain_%": [-1.0, 0.0, 1.0], "stress_GPa": [-0.74, 0.0, 0.73], "volume_change_per_unit_strain": 0.3, "lowest_form": {"direction": ["[1 0 0]", null, "[0 0 1]"], "mean_distance_from_In_to_its_11_nearest_Al_Å": [2.924, 2.926, 2.932], "mean_distance_from_an_empty_site_of_Al_to_its_neighbours_Å": [2.802, 2.806, 2.808]}, "saddle": {"direction": ["[1 0 0]", null, "[0 0 1]"], "mean_distance_from_In_to_its_12_nearest_Al_Å": [2.939, 2.941, 2.944], "mean_distance_from_an_empty_site_of_Al_to_its_neighbours_less_any_that_has_left_its_site_Å": [2.851, 2.856, 2.858]}, "barrier_eV": [0.681, 0.699, 0.662]}}, "run_times": ["PBEsol relaxation and search for lower states of the perfect supercell, in the DFT code (108 atoms): 37 s on 16 vCPUs (AMD EPYC).", "PBEsol relaxation and search for lower states, in the DFT code, in which at least one calculation stopped for want of memory (107 atoms): 182 s on 16 vCPUs (AMD EPYC 9R45).", "PBEsol relaxation and search for lower states, in the DFT code (107 atoms): 254 s on 32 vCPUs (AMD EPYC 9755).", "PBEsol relaxations and searches for lower states under strain of the perfect supercell, in the DFT code, 5 runs (108 atoms): 57 to 175 s each on 16 vCPUs (AMD EPYC).", "PBEsol relaxations and searches for lower states under strain, in the DFT code, in which at least one calculation stopped for want of memory, 3 runs (107 atoms): 166 to 729 s each on 16 vCPUs (AMD EPYC, Intel Xeon).", "PBEsol relaxations and searches for lower states under strain, in the DFT code, 3 runs (107 atoms): 256 to 805 s each on 32 vCPUs (AMD EPYC, Intel Xeon).", "PBEsol saddle search, in the DFT code (107 atoms): 104 s on 16 vCPUs (AMD EPYC).", "PBEsol saddle search and search for lower states, in the DFT code, in which at least one calculation stopped for want of memory (107 atoms): 445 s on 16 vCPUs (AMD EPYC 9755).", "PBEsol saddle search and search for lower states, in the DFT code (107 atoms): 177 s on 32 vCPUs (AMD EPYC).", "PBEsol saddle searches and searches for lower states under strain, in the DFT code, in which at least one calculation stopped for want of memory, 3 runs (107 atoms): 128 to 708 s each on 16 vCPUs (AMD EPYC, Intel Xeon).", "PBEsol saddle searches and searches for lower states under strain, in the DFT code, 3 runs (107 atoms): 518 to 1,235 s each on 32 vCPUs (AMD EPYC, Intel Xeon).", "PBEsol saddle searches and searches for lower states under strain, in the DFT code, in which at least one calculation stopped for want of memory (107 atoms): 243 s on 32 vCPUs (Intel Xeon).", "r²SCAN relaxation and search for lower states of the perfect supercell, in the DFT code (108 atoms): 38 s on 16 vCPUs (AMD EPYC).", "r²SCAN relaxation and search for lower states, in the DFT code (107 atoms): 551 s on 16 vCPUs (Intel Xeon).", "r²SCAN saddle search and search for lower states, in the DFT code, in which at least one calculation stopped for want of memory (107 atoms): 295 s on 16 vCPUs (AMD EPYC).", "r²SCAN saddle search and search for lower states, in the DFT code (107 atoms): 440 s on 32 vCPUs (Intel Xeon).", "RPBE relaxation and search for lower states of the perfect supercell, in the DFT code (108 atoms): 37 s on 16 vCPUs (AMD EPYC).", "RPBE relaxation and search for lower states, in the DFT code (107 atoms): 384 s on 16 vCPUs (Intel Xeon).", "RPBE saddle search and search for lower states, in the DFT code, in which at least one calculation stopped for want of memory (107 atoms): 185 s on 16 vCPUs (AMD EPYC).", "RPBE saddle search and search for lower states, in the DFT code (107 atoms): 201 s on 32 vCPUs (AMD EPYC)."]}